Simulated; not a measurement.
{"formula": "CuAuZn2", "space_group": "Fm-3m", "property": "Mössbauer parameters", "of": {"nucleus": "197Au"}, "method": {"name": "r²SCAN", "program": "dft", "known_error": "In our tests on ten salts, and no alloy, its splittings missed the measured ones by 0.4 mm/s on average, and by as much where they were small."}, "notes": ["The parameters are for atoms at rest. They are calculated with harder PAW data than usual. Velocities are for the γ ray of 77.3 keV.", "The line was fitted to shifts from −1.47 to +2.45 mm/s, so one outside that range may be further off.", "The values leave out spin–orbit coupling.", "The remaining notes are on the crystal's structure and ground state.", "A real form can lie above another if it is made at high pressure or temperature. DFT can also misrank two forms, as r²SCAN puts rutile above anatase, and hcp Co above bcc."], "structure": {"cell": {"a": 6.094}, "sites": [["Cu", "4a", 0, 0, 0], ["Au", "4b", 0.5, 0.5, 0.5], ["Zn", "8c", 0.25, 0.25, 0.25]], "relaxed_in": "r²SCAN", "starting_structure": "a measured one from the Crystallography Open Database"}, "values": {"sites": {"Au": {"isomer_shift_mm_per_s": null, "quadrupole_splitting_mm_per_s": 0}}}, "ground_state": {"method": "r²SCAN", "program": "dft", "energy_above_hull_meV_per_atom": 15, "magnetic_order": "none"}, "notes_on_the_results": {"notes": ["At Au the isomer shift comes out as +2.97 mm/s.", "By Löwdin's projections, Au's d orbitals hold 9.76 electrons. These counts move charge from anions to cations, so they compare only between sites with like neighbours, and to about 0.03 electron.", "The isomer shift is against a source in Pt, from the density at the nucleus by a straight line that is fitted to the measured shifts of 12 sites. It misses those by nearly a fifth of their range, so the shift isn't given as a value.", "The remaining notes are on the crystal's structure and ground state.", "The crystal lies 15 meV per atom above another structure of this formula, one from Alexandria in space group I-4m2."]}, "run_times": {"this_property": ["r²SCAN single point with electric field gradients, 2 runs (4 atoms, 800 eV cutoff): 29 s (19×19×19 k-mesh) and 59 s (26×26×26 k-mesh) on 4 vCPUs (Intel Xeon).", "r²SCAN single point (4 atoms, 16×16×16 k-mesh): 11 s on 4 vCPUs (Intel Xeon).", "Together these used 6.6 vCPU-minutes."]}}